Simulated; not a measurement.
{"formula": "Ca5YGa6", "space_group": "Immm", "property": "relaxed structure and formation energy", "method": {"name": "r²SCAN", "program": "dft", "known_error": "On alloys and other crystals with few anions or none in our tests, it missed measured formation enthalpies by 0.05 eV per atom and volumes by 1.5% on average. Its competing phases and elements may have used any of our builds. Put on one zero, their energies agreed within 0.13 meV per atom in nine of ten, but about one magnetic run in fifty ended in another state."}, "notes": ["A learned potential took the relaxation's first steps, and DFT finished it. No distortion of lower symmetry was looked for, except any that an order of spins or orbitals brings, so the crystal may be unstable against one.", "The hull is built from a list of measured and predicted phases of these elements, in the same method. Most of those were relaxed by a learned potential and then loosely by DFT, which in a few left the potential's cell as it was.", "In our tests the cohesive energies of 22 transition metals missed by 0.4 eV per atom on average, and a compound carries its elements' errors in proportion.", "The states at the Fermi level are averaged over about 0.1 eV.", "A label such as Ca1 counts that element's sites, in the structure's order.", "The formation energy is relative to fcc Ca, hcp Y (ferromagnetic in r²SCAN, unlike the real metal; the moments lower that metal by about 40 meV per Y atom) and α-Ga.", "Our list of phases has no other structure of this formula, so none was compared."], "structure": {"cell": {"a": 5.183, "b": 7.15, "c": 15.524}, "sites": [["Ca", "2a", 0, 0, 0], ["Ca", "4i", 0, 0, 0.3239], ["Ca", "4j", 0.5, 0, 0.1618], ["Y", "2d", 0.5, 0, 0.5], ["Ga", "4h", 0, 0.2286, 0.5], ["Ga", "8l", 0, 0.2645, 0.1635]], "relaxed_in": "r²SCAN", "before_relaxation": {"source": "a calculated one from the Alexandria database", "space_group": "Immm", "cell": {"a": 5.225, "b": 7.151, "c": 15.682}, "sites": [["Ca", "2a", 0, 0, 0], ["Ca", "4i", 0, 0, 0.3241], ["Ca", "4j", 0.5, 0, 0.1615], ["Y", "2d", 0.5, 0, 0.5], ["Ga", "4h", 0, 0.2269, 0.5], ["Ga", "8l", 0, 0.265, 0.1638]]}}, "values": {"formation_energy_eV_per_atom": -0.512, "energy_above_hull_meV_per_atom": 62, "cohesive_energy_eV_per_atom": 3.14, "band_gap_eV": 0.0, "states_at_fermi_level_per_eV_per_atom": 0.45, "unenhanced_sommerfeld_coefficient_mJ_per_K2_per_mol_of_atoms": 1.06, "density_g_per_cm3": 4.09, "volume_Å3_per_atom": 23.97, "magnetic_order": "none", "dimensions_of_bonding": 3, "is_polar": false, "nearest_neighbours_Å": {"Y–Ga": 3.05, "Ca–Ga": 3.1}, "neighbours": {"Ca1": "8 Ga (4 at 3.17 and 4 at 3.24 Å), 2 Y at 3.58 Å and 4 Ca at 3.61 Å", "Ca2": "8 Ga (4 at 3.10, 2 at 3.13 and 2 at 3.19 Å) and 4 Ca (2 at 3.58 and 2 at 3.61 Å)", "Ca3": "8 Ga (2 at 3.17, 2 at 3.19 and 4 at 3.21 Å) and 6 Ca (2 at 3.58 and 4 at 3.61 Å)", "Y": "8 Ga (4 at 3.05 and 4 at 3.06 Å) and 2 Ca at 3.58 Å", "Ga1": "2 Y at 3.06 Å, 6 Ca (2 at 3.17, 2 at 3.19 and 2 at 3.24 Å) and 1 Ga at 3.27 Å", "Ga2": "1 Y at 3.05 Å and 7 Ca at 3.10 to 3.21 Å"}, "lowest_mixture_of_other_formulas": [{"formula": "Ca8Ga7", "space_group": "P2_13", "share_of_atoms": 0.694, "formation_energy_eV_per_atom": -0.519, "structure_is_by_analogy": true}, {"formula": "CaYGa3", "space_group": "Cmcm", "share_of_atoms": 0.232, "formation_energy_eV_per_atom": -0.676, "structure_is_from": "Alexandria"}, {"formula": "YGa", "space_group": "Cmcm", "share_of_atoms": 0.074, "formation_energy_eV_per_atom": -0.764, "structure_is_from": "the Materials Project"}], "energy_above_that_mixture_meV_per_atom": 62}, "notes_on_the_results": {"notes": ["No moments survive from a start with parallel spins."]}, "run_times": {"relaxation_and_ground_state": ["The learned potential PET-MAD, first guess at the structure, which DFT may not use (12 atoms): 12 s on 4 vCPUs (Intel Xeon).", "r²SCAN single point, 3 runs (12 atoms): from 12 s (135 k-points, light settings) to 22 s (135 k-points, spin-polarised, light settings) on 4 vCPUs (AMD EPYC), summing to 56 s.", "r²SCAN single point (12 atoms, 320 k-points): 10 s on 16 vCPUs (AMD EPYC).", "r²SCAN relaxation (12 atoms, 144 k-points, 7 steps): 14 s on 16 vCPUs (AMD EPYC).", "r²SCAN single point with band energies (12 atoms, 160 k-points, bands at 162 k-points): 19 s on 16 vCPUs (AMD EPYC).", "Together these used 16 vCPU-minutes."]}}